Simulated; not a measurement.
{"series": "The ions of ZrCl₄₋ₙ(OiPr)ₙ, in the gas", "what_changes": "the number of Cl ligands that OiPr replaces, n", "about": "These values are gathered from the members' own records, and the series may have further members that aren't given here. A pair of members is compared in the methods that have both. The methods disagree on it if two put it in opposite orders, each by more than any stated margin, and it's otherwise too close to tell if one is within that margin. Signs are counted likewise. A percentage is null where the mean size is within the margin. Agreement between methods doesn't show that they're right.", "quantities": [{"quantity": "the vertical ionisation energy, in eV", "methods_and_checks": ["Single points in PySCF, in a triple-zeta basis with diffuse functions (quadruple zeta for CCSD(T)), on ωB97X-D3(BJ) structures, with a shared spin–orbit shift and, unless the value is vertical, zero-point energy. A member may never have been made. The check that follows covers only the members that are marked as within it. On 24 measured vertical ionisation energies of transition metals' compounds (d⁰ and d¹⁰ halides and oxides, metallocenes and two carbonyls), ωB97M-V is off by a mean of 0.22 eV (2.3%), which passes the limit of 5% that was set beforehand, as do its trends."], "members": [{"member": "ZrCl4", "note": "It's within the check.", "ωB97M-V": 11.99, "PBE0-D3(BJ)": 11.48, "r²SCAN-D4": 11.17, "B2GP-PLYP-D3(BJ)": 11.8, "CCSD(T)": 12.01}, {"member": "ZrCl3(OiPr)", "ωB97M-V": 11.0, "PBE0-D3(BJ)": 10.55, "r²SCAN-D4": 10.19, "B2GP-PLYP-D3(BJ)": 11.13}, {"member": "Zr(OiPr)4", "ωB97M-V": 9.34, "PBE0-D3(BJ)": 8.69, "r²SCAN-D4": 8.2, "B2GP-PLYP-D3(BJ)": 9.17}], "agreement": {"margin": 0.05, "all methods": {"on_each_member's_sign": {"agree": 3, "disagree": 0}, "on_each_pair's_order": {"agree": 3, "disagree": 0}}, "PBE0-D3(BJ) against ωB97M-V": {"on_each_member's_sign": {"agree": 3, "disagree": 0}, "on_each_pair's_order": {"agree": 3, "disagree": 0}, "mean_difference": -0.537, "mean_absolute_difference_as_percent_of_the_mean_size": 5.0, "mean_absolute_difference_in_changes_between_members_as_percent_of_their_mean_size": 7.5}, "r²SCAN-D4 against ωB97M-V": {"on_each_member's_sign": {"agree": 3, "disagree": 0}, "on_each_pair's_order": {"agree": 3, "disagree": 0}, "mean_difference": -0.923, "mean_absolute_difference_as_percent_of_the_mean_size": 8.6, "mean_absolute_difference_in_changes_between_members_as_percent_of_their_mean_size": 12.5}, "B2GP-PLYP-D3(BJ) against ωB97M-V": {"on_each_member's_sign": {"agree": 3, "disagree": 0}, "on_each_pair's_order": {"agree": 3, "disagree": 0}, "mean_difference": -0.0767, "mean_absolute_difference_as_percent_of_the_mean_size": 1.5, "mean_absolute_difference_in_changes_between_members_as_percent_of_their_mean_size": 12.1}}}, {"quantity": "the adiabatic ionisation energy, in eV", "methods_and_checks": ["Single points in PySCF, in a triple-zeta basis with diffuse functions (quadruple zeta for CCSD(T)), on ωB97X-D3(BJ) structures, with a shared spin–orbit shift and, unless the value is vertical, zero-point energy. A member may never have been made. Each ion has the lowest form that any start reached. Other isomers weren't searched for, and may lie lower. The check that follows covers only the members that are marked as within it. On 23 measured adiabatic ionisation energies of transition metals' compounds (small oxides, carbonyls, Cp compounds and three monofluorides), ωB97M-V is off by a mean of 0.22 eV (2.9%), which passes the limit of 5% that was set beforehand, as do its trends."], "members": [{"member": "ZrCl4", "ωB97M-V": 11.3, "PBE0-D3(BJ)": 11.11, "r²SCAN-D4": 11.08, "B2GP-PLYP-D3(BJ)": 11.29, "CCSD(T)": 11.4}, {"member": "ZrCl3(OiPr)", "ωB97M-V": 10.1, "PBE0-D3(BJ)": 9.92, "r²SCAN-D4": 9.78, "B2GP-PLYP-D3(BJ)": 10.15}, {"member": "Zr(OiPr)4", "ωB97M-V": 8.61, "PBE0-D3(BJ)": 8.41, "r²SCAN-D4": 8.25, "B2GP-PLYP-D3(BJ)": 8.64}], "agreement": {"margin": 0.05, "all methods": {"on_each_member's_sign": {"agree": 3, "disagree": 0}, "on_each_pair's_order": {"agree": 3, "disagree": 0}}, "PBE0-D3(BJ) against ωB97M-V": {"on_each_member's_sign": {"agree": 3, "disagree": 0}, "on_each_pair's_order": {"agree": 3, "disagree": 0}, "mean_difference": -0.19, "mean_absolute_difference_as_percent_of_the_mean_size": 1.9, "mean_absolute_difference_in_changes_between_members_as_percent_of_their_mean_size": 0.7}, "r²SCAN-D4 against ωB97M-V": {"on_each_member's_sign": {"agree": 3, "disagree": 0}, "on_each_pair's_order": {"agree": 3, "disagree": 0}, "mean_difference": -0.3, "mean_absolute_difference_as_percent_of_the_mean_size": 3.0, "mean_absolute_difference_in_changes_between_members_as_percent_of_their_mean_size": 5.2}, "B2GP-PLYP-D3(BJ) against ωB97M-V": {"on_each_member's_sign": {"agree": 3, "disagree": 0}, "on_each_pair's_order": {"agree": 3, "disagree": 0}, "mean_difference": 0.0233, "mean_absolute_difference_as_percent_of_the_mean_size": 0.3, "mean_absolute_difference_in_changes_between_members_as_percent_of_their_mean_size": 2.2}}}, {"quantity": "the adiabatic electron affinity, in eV", "methods_and_checks": ["Single points in PySCF, in a triple-zeta basis with diffuse functions (quadruple zeta for CCSD(T)), on ωB97X-D3(BJ) structures, with a shared spin–orbit shift and, unless the value is vertical, zero-point energy. A member may never have been made. Each ion has the lowest form that any start reached. Other isomers weren't searched for, and may lie lower. The check that follows covers only the members that are marked as within it. On 36 measured adiabatic electron affinities of transition metals' compounds (mostly oxides and carbonyls, with only two halides), ωB97M-V is off by a mean of 0.20 eV (9.8%), which passes the limit of 12% that was set beforehand, as do its trends."], "members": [{"member": "ZrCl4", "ωB97M-V": 1.69, "PBE0-D3(BJ)": 1.58, "r²SCAN-D4": 1.51, "B2GP-PLYP-D3(BJ)": 1.53, "CCSD(T)": 1.57}, {"member": "ZrCl3(OiPr)", "ωB97M-V": 1.02, "PBE0-D3(BJ)": 0.94, "r²SCAN-D4": 0.92, "B2GP-PLYP-D3(BJ)": 0.86}, {"member": "Zr(OiPr)4", "note": "In ωB97M-V the anion lies above the neutral and a free electron, so it's at best metastable.", "ωB97M-V": -0.43, "PBE0-D3(BJ)": -0.45, "r²SCAN-D4": -0.29, "B2GP-PLYP-D3(BJ)": -0.54}], "agreement": {"margin": 0.05, "all methods": {"on_each_member's_sign": {"agree": 3, "disagree": 0}, "on_each_pair's_order": {"agree": 3, "disagree": 0}}, "PBE0-D3(BJ) against ωB97M-V": {"on_each_member's_sign": {"agree": 3, "disagree": 0}, "on_each_pair's_order": {"agree": 3, "disagree": 0}, "mean_difference": -0.07, "mean_absolute_difference_as_percent_of_the_mean_size": 6.7, "mean_absolute_difference_in_changes_between_members_as_percent_of_their_mean_size": 4.2}, "r²SCAN-D4 against ωB97M-V": {"on_each_member's_sign": {"agree": 3, "disagree": 0}, "on_each_pair's_order": {"agree": 3, "disagree": 0}, "mean_difference": -0.0467, "mean_absolute_difference_as_percent_of_the_mean_size": 13.4, "mean_absolute_difference_in_changes_between_members_as_percent_of_their_mean_size": 15.1}, "B2GP-PLYP-D3(BJ) against ωB97M-V": {"on_each_member's_sign": {"agree": 3, "disagree": 0}, "on_each_pair's_order": {"agree": 3, "disagree": 0}, "mean_difference": -0.143, "mean_absolute_difference_as_percent_of_the_mean_size": 13.7, "mean_absolute_difference_in_changes_between_members_as_percent_of_their_mean_size": 2.4}}}, {"quantity": "the peak of the total cross section for ionisation by electrons, in Å²", "methods_and_checks": ["The binary-encounter-Bethe (BEB) model, on PySCF's Hartree–Fock orbitals with its threshold moved to DFT's ionisation energy, or on G₀W₀'s levels from ωB97X-D3(BJ). Both have core potentials beyond Ne. On 1 measured peak cross section of a transition metal's compound, BEB on Hartree–Fock's levels is off by 0.30 Å² (2.0%), but that is too few to judge."], "members": [{"member": "ZrCl4", "BEB on Hartree–Fock's levels": 15.4, "BEB on G₀W₀'s levels": 17.3}, {"member": "ZrCl3(OiPr)", "BEB on Hartree–Fock's levels": 21.5, "BEB on G₀W₀'s levels": 24.3}, {"member": "Zr(OiPr)4", "BEB on Hartree–Fock's levels": 41.5, "BEB on G₀W₀'s levels": 47.6}], "agreement": {"BEB on G₀W₀'s levels against BEB on Hartree–Fock's levels": {"on_each_member's_sign": {"agree": 3, "disagree": 0}, "on_each_pair's_order": {"agree": 3, "disagree": 0}, "mean_difference": 3.6, "mean_absolute_difference_as_percent_of_the_mean_size": 13.8, "mean_absolute_difference_in_changes_between_members_as_percent_of_their_mean_size": 16.1}}}, {"quantity": "the mean static electronic polarisability, in Å³", "methods_and_checks": ["ωB97M-V without its VV10 term, in PySCF, with all electrons in x2c-TZVPPall and diffuse functions. The polarisability is the electronic part alone, from the dipole in small static fields. The check that follows covers only the members that are marked as within it. On 16 measured polarisabilities (of hydrides, halides, three metallocenes and OsO4), ωB97M-V is off by a mean of 0.31 Å³ (3.6%), which passes the limit of 6% that was set beforehand, as do its trends."], "members": [{"member": "ZrCl4", "ωB97M-V": 14.3}, {"member": "ZrCl3(OiPr)", "ωB97M-V": 18.6}, {"member": "Zr(OiPr)4", "ωB97M-V": 31.4}]}]}